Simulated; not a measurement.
{"material": "amorphous Zr₀.₇Ti₀.₃O₁.₄₅N₀.₃₆ on Si", "family": "amorphous insulators on silicon, germanium and other cubic channels", "design": {"channel": "Si", "host": "Zr", "guest": "Ti", "share": 0.3, "nitrogen": 0.2}, "what": "one cell of amorphous Zr₀.₇Ti₀.₃O₁.₄₅N₀.₃₆", "formula": "Ti11Zr26N14O53", "method": "Quenched from the melt with the learned potential PET-MAD, which also gave the vibrations, and relaxed with its cell in r²SCAN (our DFT code). The gap with vibrations is from one snapshot, so its difference from the gap at rest is noisy. A gap is at Γ. It passes over one filled level for every 20 anions, and up to as many empty ones that are spread over fewer than ten atoms. The optical permittivity is from r²SCAN in VASP.", "check_against_measurements": {"summary": "This method failed its check, against internal photoemission from one group on 12 channels and photoemission from seven groups on silicon. Between channels, a change in the insulator's conduction edge over the channel's valence edge was 0.68 eV off (root mean square), where 0.5 was allowed and predicting no change gives 0.70. A change of insulator was 0.69 eV off for electrons, against 0.64, and 0.87 for holes, against 0.92. Without silica, both were about twice as far off as predicting no change. Against internal photoemission, the conduction edges of insulators other than silica lay 0.5 eV too low on silicon, on average, and 0.5 eV too high on germanium. Barriers for holes were 0.7 eV too high on average, and Al₂O₃'s and HfO₂'s on silicon 0.9 to 2.3 eV too high. Nine of the alloy channels weren't compared, SiGe among them. The channel's gap, which the barrier for electrons subtracts, is unchecked, as are the density, the permittivity and the bonds.", "properties": {}}, "caveats": ["By our own rule, a cell is partly crystallised if its cations' strongest Bragg peak is over half a perfect crystal's. Glassy ones have 0.15 to 0.4 of it, and some lie between.", "The hybrid's gaps of these glasses can miss those of real films by about 2 eV either way. Silica's is 9.9 eV against a measured 8.9 (Afanas'ev and Stesmans, 2000)."], "quench_ps": 13.8, "partly_crystallised": false, "density_g_cm3": 4.95, "optical_permittivity_zz": 5.405, "gap_ev": {"r2scan": 2.963, "hse06": 3.908, "dielectric_dependent_pbe0": 4.126, "dielectric_dependent_pbe0_with_vibrations": 3.872}, "cations": {"Ti": {"anions_around": 5.364, "median_bond_angstrom": 1.947}, "Zr": {"anions_around": 6.538, "median_bond_angstrom": 2.153}}, "largest_force_left_ev_angstrom": 0.029, "structure_from_learned_potential": {"lattice_angstrom": [[10.984, 0.0, 0.0], [0.0, 10.984, 0.0], [0.0, 0.0, 10.984]], "sites_fractional": [["O", 0.5563, 0.9987, 0.9629], ["Ti", 0.2832, 0.9393, 0.1441], ["Zr", 0.8156, 0.93, 0.826], ["O", 0.3461, 0.5987, 0.3054], ["Ti", 0.5292, 0.5582, 0.5555], ["O", 0.9015, 0.3689, 0.8123], ["O", 0.1614, 0.8493, 0.5909], ["Ti", 0.4864, 0.1218, 0.0806], ["O", 0.1733, 0.2293, 0.0928], ["O", 0.4977, 0.8141, 0.7837], ["Zr", 0.2316, 0.4067, 0.035], ["O", 0.4643, 0.7086, 0.4899], ["N", 0.1813, 0.0108, 0.7941], ["O", 0.688, 0.281, 0.9083], ["Zr", 0.325, 0.6038, 0.8668], ["Zr", 0.978, 0.0318, 0.3866], ["O", 0.5637, 0.7687, 0.1768], ["O", 0.3113, 0.3681, 0.2357], ["Zr", 0.7084, 0.2054, 0.2559], ["O", 0.3673, 0.2883, 0.6727], ["O", 0.9315, 0.9421, 0.2325], ["Zr", 0.0197, 0.2934, 0.5104], ["O", 0.374, 0.848, 0.0396], ["O", 0.1403, 0.1668, 0.6176], ["N", 0.832, 0.0126, 0.0004], ["O", 0.852, 0.2514, 0.1222], ["O", 0.5241, 0.5199, 0.1617], ["O", 0.8298, 0.1263, 0.7633], ["O", 0.4139, 0.5566, 0.6968], ["O", 0.9625, 0.9358, 0.7122], ["Zr", 0.2725, 0.4372, 0.6214], ["Zr", 0.5789, 0.4277, 0.995], ["Zr", 0.8544, 0.2062, 0.9455], ["O", 0.6965, 0.9415, 0.6817], ["O", 0.1639, 0.0403, 0.3958], ["N", 0.2014, 0.4564, 0.8385], ["O", 0.4927, 0.6225, 0.9517], ["Zr", 0.8031, 0.49, 0.46], ["O", 0.9396, 0.1069, 0.5573], ["Zr", 0.6672, 0.9076, 0.0829], ["O", 0.6579, 0.4942, 0.8325], ["O", 0.0059, 0.7513, 0.1224], ["N", 0.0225, 0.2127, 0.3175], ["N", 0.3589, 0.0799, 0.2144], ["O", 0.2924, 0.8125, 0.2549], ["Zr", 0.1695, 0.5015, 0.3336], ["Ti", 0.3151, 0.7277, 0.4185], ["O", 0.6241, 0.2187, 0.6356], ["Zr", 0.4834, 0.4038, 0.3086], ["Zr", 0.873, 0.6722, 0.0048], ["Ti", 0.9755, 0.9182, 0.0706], ["O", 0.793, 0.1059, 0.3865], ["Zr", 0.6756, 0.6284, 0.2204], ["Zr", 0.1071, 0.8309, 0.78], ["N", 0.4314, 0.4226, 0.4926], ["Zr", 0.4837, 0.0508, 0.3598], ["O", 0.4065, 0.3881, 0.967], ["O", 0.0837, 0.4162, 0.6359], ["Zr", 0.5309, 0.861, 0.6], ["Zr", 0.6152, 0.6761, 0.816], ["N", 0.3441, 0.0902, 0.9772], ["N", 0.7344, 0.777, 0.9114], ["O", 0.6127, 0.5415, 0.3835], ["N", 0.2652, 0.5874, 0.0471], ["Zr", 0.0462, 0.6951, 0.531], ["Ti", 0.9353, 0.7622, 0.2837], ["O", 0.3636, 0.1488, 0.4727], ["O", 0.1999, 0.343, 0.4398], ["Ti", 0.177, 0.1095, 0.9639], ["O", 0.9825, 0.5541, 0.9348], ["O", 0.379, 0.9088, 0.4638], ["Zr", 0.7448, 0.0916, 0.5771], ["Ti", 0.0408, 0.4904, 0.7912], ["O", 0.7893, 0.7759, 0.1561], ["Ti", 0.9513, 0.3546, 0.2442], ["Zr", 0.3928, 0.6799, 0.1377], ["Zr", 0.3823, 0.9431, 0.8613], ["O", 0.7763, 0.3789, 0.2972], ["O", 0.8429, 0.3289, 0.5667], ["N", 0.9849, 0.4408, 0.3909], ["O", 0.6097, 0.9856, 0.4829], ["Ti", 0.0331, 0.0967, 0.7281], ["O", 0.5626, 0.276, 0.1246], ["N", 0.5562, 0.2371, 0.3729], ["Zr", 0.2571, 0.0171, 0.5747], ["N", 0.6047, 0.0438, 0.1979], ["N", 0.1306, 0.982, 0.0687], ["O", 0.2715, 0.779, 0.8405], ["O", 0.0808, 0.4397, 0.1717], ["Ti", 0.4738, 0.2618, 0.5519], ["O", 0.9695, 0.8261, 0.9124], ["O", 0.8937, 0.6063, 0.5656], ["O", 0.9553, 0.8435, 0.4378], ["O", 0.0341, 0.1806, 0.8803], ["Zr", 0.7379, 0.3539, 0.7329], ["O", 0.4114, 0.9959, 0.6805], ["O", 0.0709, 0.6716, 0.3366], ["Zr", 0.2143, 0.2034, 0.2903], ["O", 0.664, 0.466, 0.5977], ["O", 0.7434, 0.5465, 0.07], ["O", 0.8266, 0.6391, 0.3305], ["O", 0.0708, 0.6542, 0.7231], ["O", 0.6298, 0.6967, 0.6333], ["N", 0.2201, 0.6064, 0.5029]]}, "structure_after_r2scan": {"lattice_angstrom": [[11.083, -0.131, 0.104], [-0.131, 10.87, 0.09], [0.104, 0.09, 10.983]], "sites_fractional": [["O", 0.5576, 0.0012, 0.9622], ["Ti", 0.2823, 0.9368, 0.1421], ["Zr", 0.8142, 0.9345, 0.8228], ["O", 0.3504, 0.5954, 0.3063], ["Ti", 0.5328, 0.5589, 0.5554], ["O", 0.8987, 0.37, 0.8105], ["O", 0.1556, 0.8519, 0.5947], ["Ti", 0.4874, 0.122, 0.0772], ["O", 0.1752, 0.2262, 0.0932], ["O", 0.4955, 0.8119, 0.7835], ["Zr", 0.2346, 0.4057, 0.0349], ["O", 0.4691, 0.7089, 0.4887], ["N", 0.1834, 0.0158, 0.789], ["O", 0.6885, 0.2805, 0.913], ["Zr", 0.3258, 0.6092, 0.8639], ["Zr", 0.9763, 0.0298, 0.3898], ["O", 0.5644, 0.769, 0.1773], ["O", 0.3137, 0.3654, 0.2366], ["Zr", 0.7089, 0.2061, 0.2538], ["O", 0.3592, 0.2783, 0.674], ["O", 0.9409, 0.9408, 0.2328], ["Zr", 0.0169, 0.2947, 0.5127], ["O", 0.3752, 0.8483, 0.0384], ["O", 0.1391, 0.168, 0.611], ["N", 0.8327, 0.0133, 0.0008], ["O", 0.8549, 0.2529, 0.1223], ["O", 0.5254, 0.5205, 0.1637], ["O", 0.8267, 0.1302, 0.7661], ["O", 0.4126, 0.5548, 0.6965], ["O", 0.9652, 0.9403, 0.7151], ["Zr", 0.274, 0.4306, 0.6254], ["Zr", 0.5783, 0.4287, 0.9969], ["Zr", 0.8553, 0.2096, 0.9449], ["O", 0.6992, 0.944, 0.6771], ["O", 0.1617, 0.0374, 0.3965], ["N", 0.2023, 0.4576, 0.8393], ["O", 0.4919, 0.622, 0.9524], ["Zr", 0.8011, 0.4878, 0.4601], ["O", 0.9368, 0.1072, 0.5572], ["Zr", 0.667, 0.9105, 0.0817], ["O", 0.6559, 0.4945, 0.8321], ["O", 0.0039, 0.7483, 0.12], ["N", 0.0249, 0.2124, 0.3194], ["N", 0.3594, 0.0783, 0.2121], ["O", 0.2937, 0.8094, 0.2546], ["Zr", 0.1716, 0.5028, 0.333], ["Ti", 0.3218, 0.7274, 0.4178], ["O", 0.6178, 0.2186, 0.6419], ["Zr", 0.4807, 0.4026, 0.3109], ["Zr", 0.8721, 0.6716, 0.0037], ["Ti", 0.9739, 0.918, 0.0688], ["O", 0.7942, 0.1046, 0.3822], ["Zr", 0.6761, 0.6303, 0.2209], ["Zr", 0.1052, 0.8319, 0.7819], ["N", 0.4316, 0.4196, 0.4967], ["Zr", 0.4801, 0.0492, 0.3581], ["O", 0.4066, 0.3848, 0.9702], ["O", 0.0843, 0.4148, 0.6391], ["Zr", 0.532, 0.862, 0.5992], ["Zr", 0.6157, 0.6779, 0.816], ["N", 0.3462, 0.0932, 0.9724], ["N", 0.7327, 0.7784, 0.9114], ["O", 0.6132, 0.5411, 0.3854], ["N", 0.2675, 0.589, 0.0461], ["Zr", 0.0459, 0.6954, 0.5308], ["Ti", 0.9385, 0.7605, 0.2837], ["O", 0.3605, 0.1499, 0.4681], ["O", 0.1982, 0.3451, 0.4397], ["Ti", 0.1797, 0.1114, 0.9628], ["O", 0.9807, 0.5516, 0.9371], ["O", 0.3767, 0.9069, 0.4651], ["Zr", 0.7428, 0.1012, 0.5723], ["Ti", 0.0412, 0.4902, 0.7935], ["O", 0.7906, 0.7796, 0.1531], ["Ti", 0.9539, 0.3528, 0.246], ["Zr", 0.3962, 0.6786, 0.1361], ["Zr", 0.3852, 0.9459, 0.8582], ["O", 0.78, 0.3784, 0.2988], ["O", 0.8355, 0.3201, 0.5656], ["N", 0.9846, 0.4409, 0.3916], ["O", 0.6059, 0.9924, 0.4826], ["Ti", 0.0378, 0.0995, 0.73], ["O", 0.5643, 0.276, 0.1256], ["N", 0.5579, 0.237, 0.3757], ["Zr", 0.2559, 0.0188, 0.5765], ["N", 0.6023, 0.0442, 0.1972], ["N", 0.1329, 0.9762, 0.0624], ["O", 0.2686, 0.7834, 0.8407], ["O", 0.087, 0.4372, 0.1744], ["Ti", 0.4724, 0.2586, 0.5542], ["O", 0.9642, 0.8274, 0.9116], ["O", 0.8941, 0.6012, 0.5662], ["O", 0.9533, 0.8397, 0.4399], ["O", 0.0372, 0.1822, 0.8814], ["Zr", 0.7344, 0.352, 0.7354], ["O", 0.4124, 0.9971, 0.6775], ["O", 0.0695, 0.6711, 0.3361], ["Zr", 0.2139, 0.2014, 0.2928], ["O", 0.6636, 0.4657, 0.5994], ["O", 0.7402, 0.5467, 0.0701], ["O", 0.8256, 0.6382, 0.3294], ["O", 0.0674, 0.6545, 0.7244], ["O", 0.6297, 0.6976, 0.6323], ["N", 0.2201, 0.6107, 0.5015]]}, "run_times": ["r²SCAN and HSE06 on the channel's crystal in our DFT code (8 atoms): 26 s on 16 vCPUs (Intel Xeon).", "melt, quench and vibrations of the glass with PET-MAD, 6 runs (104 atoms): 1,707 to 2,319 s each on 4 vCPUs (AMD EPYC).", "r²SCAN relaxation of the glass in our DFT code, 6 runs (104 atoms): 176 to 435 s each on 16 vCPUs (AMD EPYC, Intel Xeon).", "levels of the glass in our DFT code, once with HSE06 and twice with dielectric-dependent PBE0, 6 runs (104 atoms): 239 to 404 s each on 16 vCPUs (AMD EPYC, Intel Xeon).", "melt and quench of the insulator on the channel with PET-MAD, 10 runs (215 atoms): 553 to 1,482 s each on 16 vCPUs (AMD EPYC, Intel Xeon).", "r²SCAN relaxation of the stack in our DFT code, 10 runs (215 atoms): 117 to 419 s each on 16 vCPUs (AMD EPYC, Intel Xeon)."]}